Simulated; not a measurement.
{"formula": "C13H13F3O3S", "space_group": "Cc", "property": "refractive index and optical absorption", "method": {"name": "r²SCAN+rVV10 by independent particles, moved to HSE06's gap, without excitons, local fields, phonons or spin–orbit coupling", "program": "dft", "known_error": "In our tests on three crystals of molecules or rare-gas atoms the refractive index was 6 to 9% too high, partly because their relaxed cells are denser than the measured ones."}, "notes": ["Local fields, which are strong in a molecule or a molecular ion, would lower the index most along its bonds, and can halve the birefringence, though they hardly changed a carbonate's.", "The onsets rest on HSE06's gap, which is too narrow in such crystals, and leave out excitons, which lower a real edge and so take back much of that error, or reverse it. In our two tests, that gap lay 0.3 and 0.4 eV above the measured edge of absorption.", "The remaining notes are on the crystal's structure and ground state.", "In a crystal of molecules, the gap in r²SCAN+rVV10 was typically 35 to 45% narrower than by G₀W₀ in our tests."], "values": {"refractive_index_at_long_wavelengths": 1.65, "electronic_permittivity": 2.73, "refractive_index_at_589_nm": 1.68, "refractive_index_at_589_nm_by_polarisation": {"along b": 1.57, "at 11° from c": 1.68, "at 24° from a": 1.79}, "birefringence_at_long_wavelengths": 0.192, "birefringence_at_589_nm": 0.214, "abbe_number": 30, "onset_of_direct_absorption_at_1_per_μm_eV": 4.93, "onset_above_band_gap_eV": 0.04, "onset_of_direct_absorption_at_10_per_μm_eV": 4.93, "direct_absorption_at_589_nm_per_μm": 0, "efficiency_of_an_ideal_solar_cell_0.5_μm_thick_by_direct_absorption_percent": 0.0}, "structure": {"cell": {"a": 12.38, "b": 11.787, "c": 9.322, "beta": 102.89}, "sites": [["C", "4a", 0, 0.0094, 0], ["C", "4a", 0.0271, 0.3974, 0.4625], ["C", "4a", 0.1023, 0.2679, 0.8343], ["C", "4a", 0.1361, 0.4035, 0.5182], ["C", "4a", 0.142, 0.3121, 0.9717], ["C", "4a", 0.1746, 0.1865, 0.7952], ["C", "4a", 0.2108, 0.4098, 0.4183], ["C", "4a", 0.2679, 0.1704, 0.9046], ["C", "4a", 0.3165, 0.0334, 0.3958], ["C", "4a", 0.3592, 0.089, 0.9066], ["C", "4a", 0.3951, 0.4468, 0.4013], ["C", "4a", 0.4444, 0.2276, 0.743], ["C", "4a", 0.4491, 0.1117, 0.8151], ["H", "4a", 0.0197, 0.2598, 0.2029], ["H", "4a", 0.0349, 0.071, 0.0852], ["H", "4a", 0.0244, 0.2931, 0.7635], ["H", "4a", 0.0616, -0.0069, 0.935], ["H", "4a", 0.1059, 0.3747, 0.0309], ["H", "4a", 0.1588, 0.1417, 0.6914], ["H", "4a", 0.1682, 0.4157, 0.635], ["H", "4a", 0.3602, 0.5063, 0.3132], ["H", "4a", 0.3729, 0.2341, 0.6508], ["H", "4a", 0.408, 0.3658, 0.3506], ["H", "4a", 0.4382, 0.295, 0.8212], ["H", "4a", 0.4578, 0.0441, 0.7385], ["H", "4a", 0.4838, 0.4304, 0.0529], ["O", "4a", 0.1843, 0.4014, 0.2845], ["O", "4a", 0.3155, 0.43, 0.4919], ["O", "4a", 0.446, 0.0956, 0.0422], ["S", "4a", 0.2676, 0.256, 0.0539], ["F", "4a", 0.2401, 0.0504, 0.2717], ["F", "4a", 0.2704, 0.0586, 0.5097], ["F", "4a", 0.3986, 0.1086, 0.399]], "relaxed_in": "r²SCAN+rVV10", "starting_structure": "a measured one from the Crystallography Open Database"}, "ground_state": {"method": "r²SCAN+rVV10", "program": "dft", "energy_above_hull_meV_per_atom": 268, "magnetic_order": "none"}, "notes_on_the_results": {"notes": ["Every transition is moved up by 0.85 eV, which makes the least direct gap 4.93 eV, as in HSE06. The band gap in HSE06 is 4.89 eV, and without phonons nothing is absorbed between the two.", "The transition across r²SCAN+rVV10's least direct gap, at Γ, is weak: its Kane energy 2|p|²/m is 0.50 eV, as a mean over polarisations. That is summed over the 2 transitions within about 0.03 eV of the lowest. The first transition at that point whose mean Kane energy is 1 eV or more lies 0.42 eV higher. But absorption is strong just above that gap, so the transition across the least direct gap doesn't describe the edge.", "The polarisations' onsets lie close together: their spread, from where one reaches 1 per μm to where all do, is 0.01 eV.", "Up to 12 eV, the mean ε₂, smoothed by 0.1 eV, has 7 peaks, of which the lowest in energy and the most prominent are 3.8 at 5.4 eV, 1.3 at 7.1 eV, 1.8 at 9.7 eV and 2.2 at 10.5 eV."]}, "run_times": {"this_property": ["HSE06 single point with band energies (66 atoms, 8 k-points, bands at 3 k-points): 56 s on 16 vCPUs (Intel Xeon).", "r²SCAN+rVV10 single point with independent-particle optics (66 atoms, 24 k-points, 12-point k-mesh for the optics, 270 bands, k·p interpolation between the k-points): 72 s on 16 vCPUs (Intel Xeon).", "r²SCAN+rVV10 single point with independent-particle optics (66 atoms, 24 k-points, 1 k-point for the optics, 100 empty bands): 94 s on 16 vCPUs (Intel Xeon).", "Together these used 59 vCPU-minutes."]}}